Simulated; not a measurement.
{"formula": "YAuSn", "space_group": "P6_3mc", "property": "shifts of the vibrations at Γ with pressure", "method": {"name": "harmonic modes at Γ, from force constants by perturbation theory in r²SCAN, in cells with 2% less and more volume, with the shape and atoms relaxed", "program": "The DFT code, with our own scripts for the modes and their slopes", "known_error": "In our only test on a metal, Sb, the slope was nearly twice the measured one, while in 14 insulators without moments, half of 62 measured slopes, all under 10 cm⁻¹ per GPa, were met within 0.4."}, "notes": ["A Grüneisen parameter is −d ln ν/d ln V, and a slope is that times the frequency over the bulk modulus, both at zero pressure and 0 K.", "In our tests, two codes' Grüneisen parameters differed by up to 0.15 for lines above 170 cm⁻¹, and mostly by up to 0.4 for those from 90 to 150, and none under 90 was compared. For a line near 90 cm⁻¹ that pressure softens fast, they were −5.9 and −4.4.", "In our tests on 20 non-magnetic metals in r²SCAN, 1.5 times the k-points along each axis changed the highest line's Grüneisen parameter by 3% or less in 18, and by 10 and 14% in the other two.", "The k-points can move a metal's low modes far: in our tests a denser mesh raised one by half in one metal, and made a large imaginary one real in another.", "The values leave out spin–orbit coupling.", "The remaining notes are on the crystal's structure and ground state.", "A real form can lie above another if it is made at high pressure or temperature. DFT can also misrank two forms, as r²SCAN puts rutile above anatase, and hcp Co above bcc."], "caution": "Some of these results are doubtful; see the notes after them.", "structure": {"cell": {"a": 4.669, "c": 7.481}, "sites": [["Y", "2a", 0, 0, 0], ["Au", "2b", "1/3", "2/3", 0.1712], ["Sn", "2b", "1/3", "2/3", 0.775]], "relaxed_in": "r²SCAN", "starting_structure": "a measured one from the Crystallography Open Database"}, "values": {"highest_mode_slope_cm-1_per_GPa": 3.2, "highest_mode_gruneisen_parameter": 1.48, "least_gruneisen_parameter_of_modes_from_50_cm-1": 1.48, "modes": [{"frequency_cm-1": 63, "symmetry": "E2", "allowed_in": "Raman", "gruneisen_parameter": 2.6, "slope_cm-1_per_GPa": 2.0, "kinetic_energy_and_motion": "Au 78%"}, {"frequency_cm-1": 71, "symmetry": "B1", "allowed_in": "neither Raman nor infrared", "gruneisen_parameter": 1.8, "slope_cm-1_per_GPa": 1.6, "kinetic_energy_and_motion": "Au 98%"}, {"frequency_cm-1": 92, "symmetry": "A1", "allowed_in": "Raman and infrared", "gruneisen_parameter": 1.7, "slope_cm-1_per_GPa": 1.9, "kinetic_energy_and_motion": "Au 49%, Y 37%"}, {"frequency_cm-1": 126, "symmetry": "E2", "allowed_in": "Raman", "gruneisen_parameter": 1.7, "slope_cm-1_per_GPa": 2.5, "kinetic_energy_and_motion": "Y 54%, Sn 46%"}, {"frequency_cm-1": 129, "symmetry": "B1", "allowed_in": "neither Raman nor infrared", "gruneisen_parameter": 1.5, "slope_cm-1_per_GPa": 2.4, "kinetic_energy_and_motion": "Sn 95%"}, {"frequency_cm-1": 129, "symmetry": "E1", "allowed_in": "Raman and infrared", "gruneisen_parameter": 2.0, "slope_cm-1_per_GPa": 3.0, "kinetic_energy_and_motion": "Au 50%, Y 32%, Sn 18%"}, {"frequency_cm-1": 137, "symmetry": "A1", "allowed_in": "Raman and infrared", "gruneisen_parameter": 1.6, "slope_cm-1_per_GPa": 2.7, "kinetic_energy_and_motion": "Sn 57%, Y 41%"}, {"frequency_cm-1": 164, "symmetry": "E2", "allowed_in": "Raman", "gruneisen_parameter": 1.9, "slope_cm-1_per_GPa": 3.8, "kinetic_energy_and_motion": "Sn 41%, Y 38%, Au 22%"}, {"frequency_cm-1": 166, "symmetry": "E1", "allowed_in": "Raman and infrared", "gruneisen_parameter": 1.9, "slope_cm-1_per_GPa": 3.8, "kinetic_energy_and_motion": "Sn 53%, Y 46%"}, {"frequency_cm-1": 182, "symmetry": "B1", "allowed_in": "neither Raman nor infrared", "gruneisen_parameter": 1.48, "slope_cm-1_per_GPa": 3.2, "kinetic_energy_and_motion": "Y 96%"}], "bulk_modulus_GPa": 84, "percent_change_of_axes_for_1_percent_of_volume": {"a": 0.25, "c": 0.49}}, "ground_state": {"method": "r²SCAN", "program": "dft", "energy_above_hull_meV_per_atom": 51, "magnetic_order": "none"}, "notes_on_the_results": {"notes": ["If it's really a metal, free electrons largely hide the infrared lines.", "A separate calculation of its harmonic spectrum, by frozen waves, found no imaginary mode at its own wavevectors.", "The remaining notes are on the crystal's structure and ground state.", "The crystal lies 51 meV per atom above another structure of this formula, one built by analogy with a form of HoAuSn, in space group F-43m."]}, "run_times": {"this_property": ["r²SCAN relaxation in a fixed cell, 5 runs (6 atoms, 847 k-points): from 6 s (1 step) to 12 s (3 steps) on 16 vCPUs (AMD EPYC), summing to 44 s.", "r²SCAN DFPT Γ-point phonons with their ground state, 3 runs (6 atoms, 847 k-points): 3.3 to 3.6 min each on 16 vCPUs (AMD EPYC), summing to 10 min.", "Together these used 2.9 vCPU-hours."]}}